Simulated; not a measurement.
{"formula": "Ba2NiIr", "space_group": "R3m", "property": "electric field gradients and quadrupole couplings", "method": {"name": "r²SCAN+rVV10", "program": "our DFT code", "known_error": "These runs use our DFT code's usual PAW data, as the ground state did."}, "notes": ["The gradients are for atoms at rest. Vzz is the tensor's principal value of largest size. A coupling is the size of eQVzz/h, for the isotope's tabulated quadrupole moment Q (Stone, IAEA, INDC(NDS)-0833, 2021). A site's number counts its element's sites in the structure's order.", "Spin–orbit coupling is left out, which can move the gradients at and beside Ir. In our tests it moved some heavy elements' by next to nothing, and Bi's in Bi₂Se₃ by over half.", "The gradients are those of the magnetic state, whose order, uneven filling of the orbitals or slight distortion can give a site a gradient or an asymmetry that the structure's symmetry forbids. Where it makes a site's atoms differ, the largest is given. An NQR line leaves out the hyperfine field of that order, which would split it.", "The remaining notes are on the crystal's structure and ground state.", "r²SCAN+rVV10 can give a metal moments that are too large, or that the real one lacks, and can choose the wrong order."], "caution": "Some of these results are doubtful; see the notes after them.", "values": {"sites": {"Ba1": {"Vzz_1e21_V_per_m2": -4.88, "asymmetry": 0.0, "isotope": "137Ba", "quadrupole_coupling_size_MHz": 27.9, "highest_NQR_line_MHz": 13.9}, "Ba2": {"Vzz_1e21_V_per_m2": -5.0, "asymmetry": 0.0, "isotope": "137Ba", "quadrupole_coupling_size_MHz": 28.5, "highest_NQR_line_MHz": 14.3}, "Ni": {"Vzz_1e21_V_per_m2": -5.63, "asymmetry": 0.0, "isotope": "61Ni", "quadrupole_coupling_size_MHz": 22.1, "highest_NQR_line_MHz": 11.0}, "Ir": {"Vzz_1e21_V_per_m2": 10.9, "asymmetry": 0.0, "Vzz_axis": "along c", "isotope": "191Ir", "quadrupole_coupling_size_MHz": 216, "highest_NQR_line_MHz": 108}}}, "structure": {"cell": {"a": 4.25, "c": 25.338}, "sites": [["Ba", "3a", 0, 0, 0], ["Ba", "3a", 0, 0, 0.1617], ["Ni", "3a", 0, 0, 0.4141], ["Ir", "3a", 0, 0, 0.7476]], "relaxed_in": "r²SCAN+rVV10", "starting_structure": "a calculated one from the Open Quantum Materials Database"}, "ground_state": {"method": "r²SCAN+rVV10", "program": "our DFT code", "energy_above_hull_meV_per_atom": 16, "magnetic_order": "ferromagnetic", "kind_of_order_is_decided_in_this_method": false}, "notes_on_the_results": {"notes": ["By Löwdin's projections in our DFT code, Ir's d orbitals hold 8.22 electrons, and dxy + dx²−y² − (dxz + dyz)/2 − dz² is −0.25, with z along the axis of Vzz. These counts move charge from anions to cations, so they compare only between sites with like neighbours, and to about 0.03 electron. A positive imbalance makes Vzz more positive, but uneven p orbitals, which aren't counted, often outweigh it.", "The gradient at Ir is less sure than the known error says.", "The gradient at Ni is less sure than the known error says. In our repeats of gradients over 0.3 × 10²¹ V/m² that passed our other checks, our DFT code's and VASP's sizes differed by over a quarter at 17 of 48 sites of Ni, against 4% of the sites of most other elements.", "At Ba1, Ba2 and Ni, a coarser mesh of k-points may change the gradient by up to a quarter, or by 0.04 × 10²¹ V/m² where it is small.", "The remaining notes are on the crystal's structure and ground state.", "The magnetic order is undecided, since a rougher run with opposed spins, which are slight within the atomic spheres, ended near or below parallel spins and wasn't followed up.", "Spin–orbit coupling takes the ground state's density of states at the Fermi level from 0.36 to 0.45 per eV per atom."]}, "run_times": {"this_property": ["Our DFT code, r²SCAN+rVV10 single point with electric field gradients (4 atoms, 8,788 k-points, spin-polarised): 4.0 min on 16 vCPUs (Intel Xeon).", "Our DFT code, r²SCAN+rVV10 single point with electric field gradients on a coarser k-mesh as a check (4 atoms, 3,200 k-points, spin-polarised): 10 min on 4 vCPUs (Intel Xeon).", "Our DFT code, r²SCAN+rVV10 single point (4 atoms, 2,048 k-points, spin-polarised): 69 s on 16 vCPUs (AMD EPYC).", "Together these used 2.0 vCPU-hours."]}}